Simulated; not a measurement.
{"formula": "Ba4MgSn3O12", "space_group": "Im-3m", "property": "orbital make-up of the electronic states", "method": {"name": "r²SCAN, with Löwdin's projections of the states", "program": "our DFT code", "known_error": "In our tests on 61 crystals, our DFT code and VASP agreed within 0.05 eV on a centre and 1 point on a share nine times in ten, but another choice of orbitals often changes a share by 10 to 60% of itself, and typically moves a centre by 0.1 eV, or by 0.3 for an early metal's d and 0.7 for a metal's p."}, "notes": ["Our DFT code projects the states on free atoms' orbitals, made orthogonal by Löwdin's method, and our own script averages over energy, so counts and shares are approximate.", "A shell's centre is the mean energy of the middle 80% of its filled states, over all its element's atoms, and its marks are the means around their 10% and 90% points. Its count includes its share of the bonds, so a formally empty shell has one too.", "What a shell has below the lowest energy that is counted, as in the 2s bands of N, O and F, is left out, so its count can be short.", "Energies are from the Fermi level, and states are counted down to −12 eV, or −17 for Ba 5p and Sn 5s. A shell may have gaps between its marks, so its centre is a mean and needn't be a level. Weight in a distant band can pull a mark far out, and the centre too.", "Densities of states are of both spins, and are converged to about 5%, except beside narrow peaks and in dips. Those at the Fermi level are averaged over about 0.1 eV, so beside a steep edge they take in its tail.", "The rest of the states lies in shells that aren't named, such as most elements' outer s, or in no orbital, as between the atoms. Most metals' empty p shells aren't projected on, so their neighbours' counts and shares take in part of that weight.", "The empty d shell of Ba is projected on for the shares, and not for the counts.", "The d shell of Ba is wide enough to take in part of the neighbours' states, so its weight at the Fermi level can be too high.", "These states are calculated without spin–orbit coupling, which would split Ba 5p and Sn 5p.", "The remaining notes are on the crystal's structure and ground state.", "r²SCAN can give a metal moments that are too large, or that the real one lacks, and can choose the wrong order."], "caution": "The crystal's structure or ground state is in some doubt; see the notes after the results.", "values": {"filled_shells": {"Ba 5p": {"electrons_per_atom": 5.9, "centre_eV": -10.25, "lower_mark_eV": -10.5, "upper_mark_eV": -9.4}, "Sn 5s": {"electrons_per_atom": 0.6, "centre_eV": -6.39, "lower_mark_eV": -8.6, "upper_mark_eV": -4.1}, "Sn 5p": {"electrons_per_atom": 0.9, "centre_eV": -3.67, "lower_mark_eV": -6.6, "upper_mark_eV": -1.7}, "O 2p": {"electrons_per_atom": 5.2, "centre_eV": -1.62, "lower_mark_eV": -4.5, "upper_mark_eV": -0.4}}, "states_at_the_fermi_level_per_eV_per_atom": 0.51, "mean_states_per_eV_per_atom_in_ranges_from_the_fermi_level": {"−1.5 to 0 eV": 1.14, "−0.3 to 0 eV": 0.56, "0 to 0.3 eV": 0.33, "0 to 1.5 eV": 0.066}, "shares_at_the_fermi_level_percent": {"O 2p": 95, "Ba 5d": 2, "the rest": 2}, "states_at_the_fermi_level_per_eV_per_atom_of_its_element": {"Ba 5d": 0.044, "Sn 5s": 0.001, "Sn 5p": 0.013, "O 2p": 0.82}}, "structure": {"cell": {"a": 8.28}, "sites": [["Ba", "8c", 0.25, 0.25, 0.25], ["Mg", "2a", 0, 0, 0], ["Sn", "6b", 0, 0.5, 0.5], ["O", "12d", 0.25, 0, 0.5], ["O", "12e", 0.2543, 0, 0]], "relaxed_in": "r²SCAN", "starting_structure": "a calculated one from the Alexandria database"}, "ground_state": {"method": "r²SCAN", "program": "our DFT code", "energy_above_hull_meV_per_atom": 85, "magnetic_order": "ferromagnetic"}, "notes_on_the_results": {"notes": ["Within 1.5 eV of the Fermi level the density of states, per eV and atom and averaged over about 0.1 eV, is highest (1.47) at −1.45 eV. It stays above half of that from −1.93 to −0.28 eV, which reaches beyond those 1.5 eV. Within 1.5 eV of the Fermi level it is lowest (0.000) at the upper end of that range.", "The remaining notes are on the crystal's structure and ground state.", "The ground state's Fermi level lies about 0.3 eV below a gap of about 2.9 eV, with 2 holes between them for every 20 atoms. The crystal's carriers and moments are those of holes in its anions' p bands. A functional without exact exchange spreads such holes too far, and so can a hybrid on the same symmetric structure. A real crystal would probably trap them, on single anions or in bonds between two, and not be a magnetic metal."]}, "run_times": {"this_property": ["Our DFT code, r²SCAN single point with density of states, 2 runs (20 atoms, 6×6×6 k-mesh, 11×11×11 k-mesh for the density of states, spin-polarised): 23 to 58 s each on 16 vCPUs.", "Of these, the runs added for the analysis of the shells (methods run: r²SCAN) used 15 vCPU-minutes.", "Of these, the runs added for the analysis of the Fermi level (methods run: r²SCAN) used 6.1 vCPU-minutes.", "A calculation may also rest on runs that weren't added for it."]}}